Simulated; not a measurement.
{"formula": "K2CmF7", "space_group": "C2/c", "property": "band gap", "method": {"name": "HSE06, without phonons or spin–orbit coupling, but for the values that name the coupling", "program": "dft", "known_error": "We have no test on such magnets, and in our tests on four magnetic dioxides of actinides HSE06 missed the measured gap by 0.3 eV on average."}, "notes": ["HSE06's band edges were sought on its k-mesh, at points where the ground state's bands lie at or near their edges, and where its own levels pointed to a narrower gap. So a place that symmetry doesn't fix is usually taken from those bands, and is only rough.", "That is with the moments along c, and is only an estimate, since a magnet's band edges may be other states in the two methods.", "Coordinates of k are in the reciprocal axes of the conventional cell.", "The remaining notes are on the crystal's structure and ground state.", "Nearly all the compounds of Cm from which the hull is built are copies of like elements' compounds, so a missing competing phase is likelier than usual.", "A partly filled 5f shell has several states in r²SCAN, and a calculation can end in one that is up to 0.1 eV per atom above the lowest, with another gap and another ranking of the magnetic orders.", "The ground state's moments on curium are the spins alone, without the orbital moments that spin–orbit coupling brings. The real moments on curium, and their order, may be quite different, or they may vanish.", "r²SCAN puts the filled 5f levels of curium too high and the empty ones too low, so the real gap may be much wider than r²SCAN's, as it was by 1.5 to 2 eV in our tests of three dioxides.", "r²SCAN can choose the wrong magnetic order, or give one to a crystal that really has none."], "structure": {"cell": {"a": 13.659, "b": 6.647, "c": 8.009, "beta": 125.49}, "sites": [["K", "8f", 0.1728, 0.0126, 0.2376], ["Cm", "4e", 0, 0.5202, 0.25], ["F", "4e", 0, 0.8448, 0.25], ["F", "8f", 0.0774, 0.3673, 0.0719], ["F", "8f", 0.1101, 0.2585, 0.4342], ["F", "8f", 0.1821, 0.4003, 0.8732]], "relaxed_in": "r²SCAN", "starting_structure": "a guess, made by putting other elements into another crystal's structure, with its cell estimated from like compounds, by learned potentials and a fit to DFT's volumes"}, "values": {"band_gap_eV": 1.0, "gap_type": "direct", "valence_top_at": "near k = (0.67, 0, −0.67)", "conduction_bottom_at": "near k = (0.67, 0, −0.67)", "least_direct_gap_eV": 1.0, "band_gap_with_spin_orbit_eV": 1.02}, "ground_state": {"method": "r²SCAN", "program": "dft", "energy_above_hull_meV_per_atom": 53, "band_gap_eV": 0.2, "band_gap_with_spin_orbit_eV": 0.22, "magnetic_order": "ferromagnetic"}, "notes_on_the_results": {"notes": ["Both edges belong to the majority spin.", "The valence bands are as high at the zone-boundary point k = (1, 0, 0), to within 0.01 eV.", "The conduction bands are as low at a point near k = (1.03, 0, −0.35), to within 0.01 eV.", "The gap with spin–orbit coupling is HSE06's, plus the 0.02 eV that the coupling adds to the gap in r²SCAN on this structure.", "The coupling changes the ground state's gap by at most a third, and on average narrows its direct gaps by under a third of the least one, so the bands are taken not to be inverted by it."]}, "run_times": {"this_property": ["HSE06 single point with band energies, 2 runs (20 atoms, 30 k-points, bands at 5 k-points, spin-polarised): 15 to 27 min each on 16 vCPUs (Intel Xeon).", "PBEsol+U single point, 2 runs (20 atoms, 16 k-points, spin-polarised): 27 to 31 s each on 4 vCPUs (Intel Xeon).", "PBEsol+U search for the lowest filling of the orbitals (20 atoms, 16 k-points, spin-polarised, light settings): 4.7 min on 4 vCPUs (Intel Xeon).", "Together these used 12 vCPU-hours."]}}